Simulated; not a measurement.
{"formula": "Cs3NaNp2Te6", "space_group": "C2/m", "property": "magnetic ground state among collinear orders", "method": {"name": "r²SCAN+rVV10", "program": "dft", "known_error": "On compounds of Ce, Yb and the actinides in our tests, it told rightly whether a magnet has a net moment or is an antiferromagnet in 29 of 41, and gave moments to 30 of 43 that have no magnetic order."}, "notes": ["The moments are spins alone, and a site's is that within a sphere whose radius is about 0.4 of its atom's shortest bond.", "A label such as Te2 counts that element's sites, in the structure's order.", "The values with spin–orbit coupling rest on a further run, with no atom moved and the spins started along c. All the others leave it out. A small change in an actinide's spin doesn't show that the coupling matters little.", "A partly filled 5f shell has several states in r²SCAN, and a calculation can end in one that is up to 0.1 eV per atom above the lowest, with another gap and another ranking of the magnetic orders.", "The moments on neptunium are the spins alone, without the orbital moment, which opposes the spin and is usually as large or larger. The real moments on neptunium, and their order, may be quite different, or they may vanish.", "The fillings of the 5f orbitals in these states weren't compared, so some of the difference between them may not be a coupling of the spins.", "With moments on an open 5f shell, the gap in r²SCAN+rVV10 was typically one to two thirds of HSE06's in our tests, both without spin–orbit coupling, which may narrow them.", "With spin–orbit coupling a gap in r²SCAN+rVV10 is usually too narrow, so it needn't be nearer the real one than the gap without."], "caution": "Some of these results are doubtful; see the notes after them.", "structure": {"cell": {"a": 7.955, "b": 13.758, "c": 9.175, "beta": 106.55}, "sites": [["Cs", "2a", 0, 0, 0], ["Cs", "4g", 0, 0.3451, 0], ["Na", "2d", 0, 0.5, 0.5], ["Np", "4h", 0, 0.1679, 0.5], ["Te", "4i", 0.2092, 0, 0.6863], ["Te", "8j", 0.2424, 0.3222, 0.6942]], "relaxed_in": "r²SCAN+rVV10", "starting_structure": "a calculated one from the Alexandria database"}, "values": {"magnetic_order": "antiferromagnetic", "kind_of_order_is_decided_in_this_method": true, "net_moment_μB_per_formula_unit": 0.0, "site_moments_μB": {"Np": [3.29, -3.29], "Te2": [0.08, -0.08, 0.0]}, "with_spin_orbit": {"sizes_of_spin_moments_μB": {"Np": 3.11}}, "without_it_on_the_same_k_points": {"sizes_of_spin_moments_μB": {"Np": 3.29}}, "list_of_orders": [{"order": "the ground state's order (spins opposed in half of the Np–Np pairs at 4.55 Å, all at 4.58 Å and none at 9.27 Å)", "energy_meV_per_magnetic_atom": -24}, {"order": "spins opposed in half of the Np–Np pairs at 4.55 Å, all at 4.58 Å and all at 9.27 Å", "energy_meV_per_magnetic_atom": -24}, {"order": "spins opposed in none of the Np–Np pairs at 4.55 Å, none at 4.58 Å and all at 9.27 Å", "energy_meV_per_magnetic_atom": -0.4}, {"order": "parallel spins", "energy_meV_per_magnetic_atom": 0}, {"order": "spins opposed in all of the Np–Np pairs at 4.55 Å, none at 4.58 Å and all at 9.27 Å", "energy_meV_per_magnetic_atom": 120}]}, "ground_state": {"method": "r²SCAN+rVV10", "program": "dft", "energy_above_hull_meV_per_atom": 17}, "notes_on_the_results": {"notes": ["By their coarse meshes of k-points, the list's energies can be several meV off.", "Spins are opposed in half of the Np–Np pairs at 4.57 Å and in all at 4.62 Å. The spins form (110) layers 2.2 to 4.4 Å apart, two up and two down.", "This is the lowest state found from 12 collinear starts. The list's distances and energies, per Np, are from rougher runs with fewer k-points, on the structure relaxed from parallel spins. With the two compared states relaxed and with the full k-points, this state lies 30 meV per Np below parallel spins. The list leaves out further states, from +28 up. In the list, the state at 0 is a metal.", "The ground state's band edges weren't searched for again with spin–orbit coupling, so its gap with that may be too wide."]}}